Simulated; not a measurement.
{"title": "The residual resistivity of Pd2Si (Fe2P type) with Si on sites of Pd, 12.2 for each 100 of all its sites, which is 18% of its Pd sites", "composition, at.%": {"Si": 45.5, "Pd": 54.5}, "the perfect crystal": "Pd2Si (Fe2P type), P-62m (189)", "series": ["The residual resistivity of Pd2Si (Fe2P type) with Si on sites of Pd", "The residual resistivity of Pd2Si (Fe2P type) with defects, about 12 for each 100 of all the crystal's sites", "The residual resistivity of silicides with Si on sites of the other element, about 12 for each 100 of all the crystal's sites"], "method": "The Kubo–Greenwood formula, summed by our own script on the levels and velocities of plane-wave PAW DFT in VASP 6.6.1, in r²SCAN, PBEsol and LDA, all on structures that PBEsol relaxed at 400 eV on 2×2×2 k-points. Each method has one self-consistent run on each cell, on 8 other inequivalent k-points, at 400 eV, with a Gaussian smearing of 0.1 eV and the PBE PAW datasets Si and Pd. These cells have no spin, since PBEsol, begun with parallel moments, had kept none over 0.15 μB by the end of its relaxation, though its iterations can lose weak ones. A periodic cell conducts perfectly by itself, so each one's conductivity, as a mean over directions, was summed with an added scattering rate η of 0.1 to 0.5 eV (a Lorentzian's half width), and fitted to 1/(ρ + aη) + cη. The result is the cells' mean ρ, and the extrapolation is our own. The atoms are at rest, so it leaves out phonons, as well as grain boundaries, surfaces, spin–orbit coupling and localisation beyond the cell.", "structures found by": "Three supercells of different shapes each had 63 Si and 126 Pd sites. In each, 23 random Pd atoms were replaced by Si. Each cell was shaken and relaxed on the learned potential PET-MAD, and PBEsol then relaxed its atoms and its cell. The disorder is frozen in, and wasn't annealed. We didn't calculate whether the crystal would hold so much, or would hold it in this form, so a real film may instead have other defects, clusters or a second phase.", "our tests": "We compared about 680 of our results with about 3 defects for each 100 sites, in PBEsol, with the dilute limit by another method and program, which they needn't match exactly. In hosts with ample carriers, about 530 defects with no spin gave a median of 0.99 times that limit, with four fifths between 0.78 and 1.22 times, and all between 0.3 and 2.5. Another 70 weak scatterers, whose limit is under 5 µΩ·cm, gave 0.8 to 2.3 times, and 34 that were run with spin 0.2 to 1.9. In semimetals and other hosts with few carriers, 46 gave 0.1 to 3.3 times. That leaves out the cases that we call unresolved and ten whose guests lay in another place, and no larger amount was compared. The functionals share these errors, so their spread is no bound on them.", "lab check": "This method narrowly passed its lab check on crystals. r²SCAN (or PBEsol, for three with moments) was off by a factor of 1.32 on average, where our limit for passing is 1.35, against the measured residual resistivities of 21 crystals with 2 to 26% of vacancies or solutes. It gave 0.6 to 1.3 times the measured value, but 3.5 times for one nitride whose perfect crystal is unstable. It put in the right order all ten pairs that differ only in amount, and whose measured values differ by over 20%. None had interstitials or exchanged atoms, and none was of NiAl, TiN, Ru, Mo, Rh or Ir.", "doubts": ["Some of these results are doubtful; see the notes after them."], "results": {"r²SCAN": {"the residual resistivity, in µΩ·cm": 163, "the same from each cell alone, µΩ·cm": [147, 182, 161], "the same from η of 0.2 to 0.6 eV, µΩ·cm": 163, "the same for the perfect crystal, which should give zero, µΩ·cm": 3.5, "states at the Fermi level, per eV and atom": 0.29, "the perfect crystal's states there": 0.18}, "PBEsol": {"the residual resistivity, in µΩ·cm": 157, "the same from each cell alone, µΩ·cm": [141, 177, 154], "the same from η of 0.2 to 0.6 eV, µΩ·cm": 158, "the same for the perfect crystal, which should give zero, µΩ·cm": 4.0, "states at the Fermi level, per eV and atom": 0.31, "the perfect crystal's states there": 0.19}, "LDA": {"the residual resistivity, in µΩ·cm": 156, "the same from each cell alone, µΩ·cm": [139, 176, 152], "the same from η of 0.2 to 0.6 eV, µΩ·cm": 156, "the same for the perfect crystal, which should give zero, µΩ·cm": 4.0, "states at the Fermi level, per eV and atom": 0.31, "the perfect crystal's states there": 0.19}}, "the methods' range, as % of their mean": 4, "the resistivity over the number of defects for each 100 of all the sites, µΩ·cm": {"r²SCAN": 13, "PBEsol": 13, "LDA": 13}, "each element's rough share of the states at the Fermi level within the atoms' spheres, in r²SCAN, %": {"Si": 24, "Pd": 76}, "the relaxed cells, in PBEsol": {"density, g/cm³": 8.19, "the perfect crystal's density, g/cm³": 9.61, "swelling over the perfect crystal with as many sites, % by volume (unsure by 0.5 points or more)": 3.4, "the largest principal strain of any cell against the perfect crystal, at equal volumes, % (unsure by up to 2 points)": 4.0, "rms move of the atoms from their sites, Å": 0.57, "shortest and typical distance from an atom of the first element to the nearest of the second, Å": {"Si–Si": [2.31, 2.48], "Si–Pd": [2.32, 2.41], "Pd–Pd": [2.63, 2.79]}}, "the first cell": {"vectors, Å": [[-0.11, -11.388, 7.183], [-9.804, 5.476, 6.99], [-9.757, -5.536, -10.374]], "atoms, Å": [["Si", -13.42, -7.41, -0.42], ["Si", -10.48, -9.12, 1.26], ["Si", -12.9, -11.03, 2.32], ["Si", -9.03, -10.28, -0.3], ["Si", -10.48, -11.61, 2.13], ["Si", -14.79, -9.43, 2.13], ["Si", -12.59, -8.11, 2.3], ["Si", -13.11, -7.12, 5.02], ["Si", -9.87, -9.44, 3.57], ["Si", -12.87, -0.24, -1.7], ["Si", -10.8, -7.71, 5.1], ["Si", -16.09, -1.98, -0.06], ["Si", -13.07, -3.87, 0.2], ["Si", -16.19, -6.24, 1.81], ["Si", -6.6, -7.69, -3.95], ["Si", -13.02, -3.92, 3.08], ["Si", -6.25, -11.07, -1.74], ["Si", -8.86, -6.95, -3.57], ["Si", -6.45, -7.69, 0.13], ["Si", -13.09, -3.93, 7.67], ["Si", -7.66, -11.22, 1.38], ["Si", -6.57, -7.66, 3.79], ["Si", -3.41, -9.6, 3.64], ["Si", -6.76, -11.47, 5.42], ["Si", -4.2, -11.36, 5.52], ["Si", -10.35, -13.03, 0.21], ["Si", -6.59, -3.74, -6.86], ["Si", -9.74, -5.71, -5.6], ["Si", -12.68, -12.33, 0.2], ["Si", -9.59, -2.06, -3.27], ["Si", -6.38, -4.22, -3.63], ["Si", -9.53, -5.54, -1.61], ["Si", -4.56, -5.22, -2.44], ["Si", -9.74, -1.96, 0.12], ["Si", -6.19, -3.84, -0.13], ["Si", -9.7, -5.81, 1.74], ["Si", -9.81, -1.97, 3.29], ["Si", -6.39, -3.71, 3.03], ["Si", -9.61, -5.35, 5.64], ["Si", -7.23, -5.11, 5.03], ["Si", -9.38, -2.99, 6.21], ["Si", -6.75, -3.67, 7.09], ["Si", -9.99, -5.99, 8.9], ["Si", -11.01, -2.13, 7.67], ["Si", -8.76, -3.67, 8.49], ["Si", -8.3, -1.32, 8.62], ["Si", -9.96, -2.25, 11.06], ["Si", -16.39, -9.07, 0.31], ["Si", -9.81, -6.0, 12.54], ["Si", -13.05, -7.8, 7.41], ["Si", -9.94, -9.68, 7.19], ["Si", -13.13, -0.03, 1.8], ["Si", -5.86, -12.61, 0.48], ["Si", -3.36, -1.93, -2.92], ["Si", -9.88, 1.79, 3.41], ["Si", -12.62, -2.14, 5.89], ["Si", -5.68, -12.79, 3.52], ["Si", -3.17, -1.65, 0.72], ["Si", -9.35, 1.7, 6.22], ["Si", -3.34, -5.88, 2.06], ["Si", -8.55, -0.63, 6.32], ["Si", -12.02, 0.16, 6.86], ["Si", -3.16, -2.1, 3.58], ["Si", -9.88, -9.62, -6.4], ["Si", -3.38, -5.71, 5.46], ["Si", -13.15, -7.42, -3.38], ["Si", -9.98, -9.25, -2.76], ["Si", -13.5, -11.21, -1.78], ["Si", -8.54, -11.49, -2.85], ["Si", -11.13, -7.9, -1.18], ["Si", -6.83, -7.69, 7.11], ["Si", -3.5, -9.58, 7.0], ["Si", -6.55, 0.11, 1.77], ["Si", -1.5, -0.12, 0.12], ["Si", -6.71, -7.45, 10.45], ["Si", -13.17, -3.39, -6.77], ["Si", -6.39, -0.12, 5.17], ["Si", -11.88, -5.56, -7.04], ["Si", -7.4, 2.67, 5.34], ["Si", -16.24, -1.75, -3.04], ["Si", -12.86, -3.81, -3.44], ["Si", -16.36, -4.84, -1.82], ["Si", -18.63, -3.97, -1.73], ["Si", -10.17, -13.42, -2.91], ["Si", -16.52, -9.54, 4.05], ["Si", -9.77, -5.67, -8.15], ["Pd", -15.79, -6.9, -0.51], ["Pd", -12.56, -9.69, 0.02], ["Pd", -8.47, -11.42, 3.64], ["Pd", -15.11, -7.39, 3.59], ["Pd", -12.26, -9.58, 4.36], ["Pd", -10.43, -0.24, -1.63], ["Pd", -14.65, -8.91, 5.87], ["Pd", -11.42, -5.72, -0.1], ["Pd", -8.7, -7.65, -6.99], ["Pd", -15.59, -4.23, 0.36], ["Pd", -13.71, -5.99, 1.51], ["Pd", -8.27, -9.57, -4.43], ["Pd", -14.34, -2.2, 1.82], ["Pd", -11.57, -5.99, 3.28], ["Pd", -15.39, -4.45, 3.23], ["Pd", -13.58, -4.76, 5.35], ["Pd", -7.5, -8.91, -1.75], ["Pd", -4.97, -7.56, -2.18], ["Pd", -11.65, -5.86, 7.06], ["Pd", -9.08, -7.4, 0.09], ["Pd", -5.7, -10.01, 0.38], ["Pd", -4.04, -11.64, 1.95], ["Pd", -7.73, -8.87, 2.09], ["Pd", -4.75, -7.94, 2.09], ["Pd", -11.69, -6.04, 10.83], ["Pd", -8.91, -6.94, 3.84], ["Pd", -5.73, -10.19, 3.7], ["Pd", -7.92, -9.16, 5.29], ["Pd", -4.78, -8.04, 5.34], ["Pd", -14.69, -0.06, -0.02], ["Pd", -8.98, -3.63, -7.04], ["Pd", -7.25, -5.77, -5.4], ["Pd", -11.23, -3.81, -5.3], ["Pd", -7.53, -13.64, 2.15], ["Pd", -11.94, -1.62, -3.54], ["Pd", -8.82, -4.3, -3.63], ["Pd", -7.15, -5.9, -1.52], ["Pd", -10.83, -3.42, -1.68], ["Pd", -7.29, -2.45, -2.0], ["Pd", -4.71, -5.89, 0.06], ["Pd", -12.16, -1.63, 0.15], ["Pd", -8.63, -4.1, 0.07], ["Pd", -7.13, -5.94, 1.69], ["Pd", -10.98, -3.61, 1.7], ["Pd", -7.7, -2.14, 1.72], ["Pd", -5.14, -5.67, 3.78], ["Pd", -12.26, -1.54, 3.48], ["Pd", -8.74, -4.19, 3.25], ["Pd", -11.08, -3.68, 4.7], ["Pd", -7.38, -2.47, 5.02], ["Pd", -5.47, -5.71, 6.77], ["Pd", -7.51, -5.84, 8.74], ["Pd", -11.16, -3.9, 9.24], ["Pd", -15.07, -11.1, 0.2], ["Pd", -2.51, -7.34, 3.86], ["Pd", -8.86, -4.38, 10.86], ["Pd", -17.12, -11.66, 2.27], ["Pd", -1.35, -9.35, 5.59], ["Pd", -17.91, -7.94, 2.58], ["Pd", -8.23, -0.07, -0.01], ["Pd", -12.29, -10.05, 7.19], ["Pd", -10.48, -0.05, 1.8], ["Pd", -14.48, 2.26, 1.7], ["Pd", -11.17, -8.17, 8.95], ["Pd", -8.22, -0.06, 3.51], ["Pd", -12.41, 1.39, 3.52], ["Pd", -10.51, -0.02, 5.0], ["Pd", -3.69, -3.48, -0.92], ["Pd", -10.99, 3.22, 5.36], ["Pd", -5.5, -1.43, 0.04], ["Pd", -10.57, -0.34, 9.18], ["Pd", -4.39, -3.58, 1.77], ["Pd", -1.47, -3.35, 1.04], ["Pd", -18.14, -5.98, 0.51], ["Pd", -5.46, -1.43, 3.32], ["Pd", -2.45, -4.31, 3.75], ["Pd", -10.49, -11.41, -4.67], ["Pd", -4.53, -3.29, 5.33], ["Pd", -10.73, -7.93, -4.89], ["Pd", -15.5, -6.87, -3.29], ["Pd", -12.31, -9.7, -3.27], ["Pd", -10.76, -11.39, -1.63], ["Pd", -14.62, -9.07, -1.79], ["Pd", -9.26, -7.36, 6.99], ["Pd", -5.92, -9.88, 7.11], ["Pd", -4.07, 0.5, 1.85], ["Pd", -8.02, -9.18, 8.9], ["Pd", -4.82, -7.88, 8.88], ["Pd", -9.08, -7.35, 10.7], ["Pd", -5.84, 1.68, 3.67], ["Pd", -13.58, -5.6, -5.16], ["Pd", -14.29, -13.18, 1.95], ["Pd", -11.38, -5.83, -3.2], ["Pd", -18.82, -1.66, -2.88], ["Pd", -15.31, -3.9, -3.73], ["Pd", -13.77, -5.27, -1.7], ["Pd", -14.17, -2.33, -1.72], ["Pd", -14.82, -11.23, 3.96], ["Pd", -2.72, -7.34, 7.08], ["Pd", -9.07, -15.54, -2.84], ["Pd", -17.06, -0.11, -1.39], ["Pd", -11.54, -15.01, -1.49], ["Pd", -7.42, -13.24, -1.46]]}, "notes_on_the_results": {"doubts": ["In our other runs, in r²SCAN, this crystal distorted easily beside a defect, so part of the value may come from the host's own distortion.", "In the relaxation up to 28% of a cell's atoms on sites moved by over 0.6 Å, so the lattice has partly rebuilt itself, and the name says only how it began.", "A cell changed its shape by 4%, which a film's surroundings might not allow."]}, "run_times": ["relaxations with the learned potential PET-MAD, and not DFT, 4 runs (189 atoms): 47 to 374 s each on 4 vCPUs (AMD EPYC).", "PBEsol test for moments, in VASP, 4 runs (189 atoms): 745 to 1,687 s each on 32 vCPUs (AMD EPYC, Intel Xeon).", "PBEsol relaxation, in VASP, 11 runs (189 atoms): 783 to 5,990 s each on 32 vCPUs (AMD EPYC, Intel Xeon).", "r²SCAN single point with optical matrix elements, in VASP, 6 runs (189 atoms): 1,338 to 2,352 s each on 32 vCPUs (AMD EPYC, Intel Xeon).", "PBEsol single point with optical matrix elements, in VASP, 6 runs (189 atoms): 888 to 1,682 s each on 32 vCPUs (AMD EPYC, Intel Xeon).", "LDA single point with optical matrix elements, in VASP, 6 runs (189 atoms): 772 to 1,830 s each on 32 vCPUs (AMD EPYC, Intel Xeon)."]}